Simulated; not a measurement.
{"formula": "InSnF3", "space_group": "Cmcm", "property": "spin–orbit splittings at the band edges", "method": {"name": "r²SCAN with spin–orbit coupling", "program": "dft", "known_error": "In our tests on 11 semiconductors with no atom heavier than tellurium, r²SCAN's split-off energies were typically 5% under the measured ones (in Carrier and Wei, arXiv:cond-mat/0403409), while its gaps are usually too narrow, and its spin splittings have had only one test against measurement (Sakano et al., arXiv:1205.3005)."}, "notes": ["The bands, and so the gap, were made self-consistent with spin–orbit coupling, with no atom moved.", "The crystal has an inversion, which with time reversal keeps every level twofold, so no band's spins are split.", "Coordinates of k are in the reciprocal axes of the conventional cell.", "The remaining notes are on the crystal's structure and ground state.", "The gap of a halide in r²SCAN+rVV10 is typically 25 to 35% too narrow, by our tests."], "values": {"r²SCAN_gap_without_the_coupling_eV": 1.84, "r²SCAN_gap_with_the_coupling_eV": 1.83, "valence_top_at": "near k = (0.36, 0, 0)", "conduction_bottom_at": "Γ", "valence_spin_splitting_meV": 0, "valence_spin_splitting_coefficient_α_eV_Å": 0, "conduction_spin_splitting_meV": 0, "conduction_spin_splitting_coefficient_α_eV_Å": 0}, "structure": {"cell": {"a": 4.329, "b": 14.129, "c": 6.049}, "sites": [["In", "4c", 0, 0.1669, 0.25], ["Sn", "4c", 0, 0.4262, 0.25], ["F", "4c", 0, 0.8889, 0.25], ["F", "8f", 0, 0.315, 0.0282]], "relaxed_in": "r²SCAN+rVV10", "starting_structure": "a calculated one from the Alexandria database"}, "ground_state": {"method": "r²SCAN+rVV10", "program": "dft", "energy_above_hull_meV_per_atom": 106, "magnetic_order": "none"}, "notes_on_the_results": {"notes": ["Without the coupling, neither edge is a threefold level that lies clear of the other bands, so no split-off energy is given."]}, "run_times": {"this_property": ["r²SCAN single point, 2 runs (10 atoms): 7 s (48 k-points) and 13 s (216 k-points) on 4 vCPUs (AMD EPYC).", "r²SCAN single point with band energies, 3 runs (10 atoms, 48 k-points): from 7 s (bands at 11 k-points) to 13 s (bands at 83 k-points) on 4 vCPUs (AMD EPYC), summing to 30 s.", "r²SCAN+SOC single point with band energies (10 atoms, 48 k-points, with a search for the band edges over many further k-points): 6 s on 16 vCPUs (AMD EPYC).", "Together these used 4.9 vCPU-minutes."]}}